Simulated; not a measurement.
{"material": "LaAl₀.₇₅In₀.₂₅O₃/SrHf₀.₂₅Ti₀.₇₅O₃ on LaAl₀.₇₅In₀.₂₅O₃(001)", "family": "junctions of perovskite oxides", "design": {"substrate": "LaAl0.75In0.25O3", "face": "001", "first": "LaAl0.75In0.25O3", "second": "SrHf0.25Ti0.75O3"}, "junction": "LaAl₀.₇₅In₀.₂₅O₃/SrHf₀.₂₅Ti₀.₇₅O₃ on LaAl₀.₇₅In₀.₂₅O₃(001)", "structure": "perovskite", "substrate": "LaAl₀.₇₅In₀.₂₅O₃", "face": "(001)", "method": {"program": "dft", "version": "0.2.0 for most permittivities and relaxations of superlattices", "settings": "PAW at 520 eV. Each layer is relaxed in r²SCAN as a strained bulk crystal. Its band edges are those of a dielectric-dependent hybrid, which is PBE0 with its share of exact exchange set once to the inverse of the layer's electronic permittivity in r²SCAN. r²SCAN adds the shifts from a finer k-mesh and from spin–orbit coupling. The potentials at the atoms of an r²SCAN superlattice line up the two layers, whose middles are held while the interfaces relax, and the barriers are the mean of its two interfaces'."}, "check_against_measurements": {"summary": "The barrier for holes was compared with five measured junctions (Schafranek et al., 2011; Treske et al., 2015; Baniecki et al., 2017; Kim et al., 2019; Hoffmann et al., 2026), which are too few for a verdict. Two of the five are photoemission values that their authors think 0.3 and 0.4 eV too small, and two more junctions were left out since laboratories disagree. Its mean error was 0.58 eV in a value, more than the measured values' mean size of 0.34 eV, and 0.43 eV in a change between two junctions, which beats predicting no change (0.73 eV) only through one of the five. Two barriers calculated as 1.1 eV were measured as 0.16 and 0.30 eV, and one calculated as −0.54 eV as 0.15 eV. HSE06, which hadn't been chosen beforehand, did better on the same five, with 0.37 eV in a value and 0.16 eV in a change. The barrier for electrons did worse than predicting no change, with a mean error of 1.2 eV on six junctions, whose values were derived from valence offsets and gaps, or from tunnelling fits that their authors call underestimates (Kim et al., 2017 and 2019; Cho et al., 2021). Alloys and the gaps are unchecked.", "properties": {"barrier for holes": {"bar": "missed, with too few cases, an error in a change of 0.43 eV, against a bar of 0.35 and 0.73 for predicting no change, and an error in a value of 0.58 eV, against a bar of 0.17", "least_change_taken_as_resolved": "0.75 eV"}}, "failed": {"barrier for electrons": "an error in a change of 0.83 eV, against a bar of 0.13 and 0.27 for predicting no change"}}, "warnings": "An alloy is one small ordered cell, the interfaces are undoped, and the atoms don't vibrate. Whether a layer could be grown, or would relax its strain, separate or take another structure, is untested. Each bulk layer keeps a centre of inversion, so a ferroelectric is calculated unpolarised. The superlattice's free planes can polarise. In five junctions with a titanate, barring their moves in the plane changed the r²SCAN line-up by up to 0.05 eV. Relaxed in the DFT code's r²SCAN, eleven alloys' lattice constants lay from 0.1% below to 0.8% above the interpolated ones, so an alloy's strains can be out by that much. Two B cations in equal amounts are in rock-salt order, whose gap may be far from a random alloy's. The layers share an AO plane at one interface and a BO₂ plane at the other, and the barriers are the mean of the two. Those planes leave no charge even where the cations' valences differ, so any electron gas is left out.", "definitions": "The barrier for electrons is the second layer's conduction edge less the first's, and that for holes is the first's valence edge less the second's. Of the four methods, the last is the result, and the only one that the check against measurements speaks of. The substrate only sets the lattice in the plane. Strain is positive under tension, against a lattice that in an alloy is interpolated linearly between calculated ones.", "barriers_from_the_first_layer_into_the_second_eV": {"r²SCAN": {"electrons": -2.444, "holes": 0.257}, "HSE06": {"electrons": -2.335, "holes": 0.209}, "dielectric-dependent hybrid": {"electrons": -2.469, "holes": 0.009}, "that hybrid with spin–orbit coupling": {"electrons": -2.475, "holes": 0.011}}, "calculated_alignment": "between straddling and staggered, as one barrier is under 0.1 eV", "layers": [{"material": "LaAl₀.₇₅In₀.₂₅O₃", "is_an_ordered_model_of_an_alloy": true, "strains_along_the_cell_vectors_in_the_plane_percent": [0.0, 0.0], "principal_strains_in_the_plane_percent": [0.0, 0.0], "strain_along_the_growth_percent": 0.53, "mean_bonds_A": {"In–O": 2.11, "Al–O": 1.924}, "mean_B_O_B_angles_degrees": {"in the plane": 160.4, "across the plane": 162.8}, "electronic_permittivity_r2scan": 4.39, "share_of_exact_exchange": 0.228, "orbitals_of_the_edges_r2scan": {"valence": {"O 2p": 0.929, "La 5p": 0.01, "La 5d": 0.048, "La 4f": 0.008}, "conduction": {"O 2s": 0.041, "O 2p": 0.052, "La 5d": 0.678, "La 4f": 0.228}}, "gap_eV": {"r²SCAN": 4.692, "HSE06": 5.737, "dielectric-dependent hybrid": 6.287, "that hybrid with spin–orbit coupling": 6.29}, "structure_before_relaxing_A": {"symbols": ["O", "O", "O", "O", "O", "O", "O", "O", "O", "O", "O", "O", "In", "Al", "Al", "Al", "La", "La", "La", "La"], "cell": [[5.482, 0.0, 0.0], [0.0, 5.482, 0.0], [0.0, 0.0, 7.752]], "positions": [[1.23345, 1.50755, -0.193818], [3.97445, 1.23345, 0.193818], [1.50755, 4.24855, -0.193818], [4.24855, 3.97445, 0.193818], [0.274075, 0.0, 1.938], [2.466925, 2.741, 1.938], [1.23345, 1.50755, 4.069818], [3.97445, 1.23345, 3.682182], [1.50755, 4.24855, 4.069818], [4.24855, 3.97445, 3.682182], [-0.274075, 0.0, 5.814], [3.015075, 2.741, 5.814], [0.0, 0.0, 0.0], [2.741, 2.741, 0.0], [0.0, 0.0, 3.876], [2.741, 2.741, 3.876], [2.741, 0.0, 1.938], [0.0, 2.741, 1.938], [2.741, 0.0, 5.814], [0.0, 2.741, 5.814]]}, "structure_after_relaxing_A": {"symbols": ["O", "O", "O", "O", "O", "O", "O", "O", "O", "O", "O", "O", "In", "Al", "Al", "Al", "La", "La", "La", "La"], "cell": [[5.482, 0.0, 0.0], [0.0, 5.482, 0.0], [0.006728, -0.07141, 7.793301]], "positions": [[1.178833, 1.672979, 7.587232], [3.732974, 1.163854, 0.211452], [1.755754, 4.246736, 7.58185], [4.309895, 3.737611, 0.206069], [0.295246, -0.038739, 2.084564], [2.45279, 2.77045, 1.986646], [1.424428, 1.296581, 4.079708], [4.154757, 1.386376, 3.678898], [1.33397, 4.024214, 4.114403], [4.0643, 4.114008, 3.713593], [5.193482, -0.032671, 5.708737], [3.035938, 2.64014, 5.806655], [0.0, -0.0, -0.0], [2.741, 2.741, -0.0], [0.003364, -0.035705, 3.896651], [2.744364, 2.705295, 3.896651], [2.74565, -0.079608, 2.01709], [0.009006, 2.685808, 2.018994], [2.743078, 0.008198, 5.776211], [-0.002278, 2.724782, 5.774307]]}}, {"material": "SrHf₀.₂₅Ti₀.₇₅O₃", "is_an_ordered_model_of_an_alloy": true, "strains_along_the_cell_vectors_in_the_plane_percent": [-1.9, -1.9], "principal_strains_in_the_plane_percent": [-1.9, -1.9], "strain_along_the_growth_percent": 1.85, "mean_bonds_A": {"Hf–O": 2.05, "Ti–O": 1.956}, "mean_B_O_B_angles_degrees": {"in the plane": 163.6, "across the plane": 180.0}, "electronic_permittivity_r2scan": 5.18, "share_of_exact_exchange": 0.193, "orbitals_of_the_edges_r2scan": {"valence": {"O 2p": 0.994}, "conduction": {"Ti 3d": 0.999}}, "gap_eV": {"r²SCAN": 2.506, "HSE06": 3.61, "dielectric-dependent hybrid": 3.827, "that hybrid with spin–orbit coupling": 3.825}, "structure_before_relaxing_A": {"symbols": ["O", "O", "O", "O", "O", "O", "O", "O", "O", "O", "O", "O", "Hf", "Ti", "Ti", "Ti", "Sr", "Sr", "Sr", "Sr"], "cell": [[5.482, 0.0, 0.0], [0.0, 5.482, 0.0], [0.0, 0.0, 7.993325]], "positions": [[1.23345, 1.50755, -0.199849], [3.97445, 1.23345, 0.199849], [1.50755, 4.24855, -0.199849], [4.24855, 3.97445, 0.199849], [0.274078, 0.0, 1.998331], [2.466922, 2.741, 1.998331], [1.23345, 1.50755, 4.196511], [3.97445, 1.23345, 3.796813], [1.50755, 4.24855, 4.196511], [4.24855, 3.97445, 3.796813], [-0.274078, 0.0, 5.994993], [3.015078, 2.741, 5.994993], [0.0, 0.0, 0.0], [2.741, 2.741, 0.0], [0.0, 0.0, 3.996662], [2.741, 2.741, 3.996662], [2.741, 0.0, 1.998331], [0.0, 2.741, 1.998331], [2.741, 0.0, 5.994993], [0.0, 2.741, 5.994993]]}, "structure_after_relaxing_A": {"symbols": ["O", "O", "O", "O", "O", "O", "O", "O", "O", "O", "O", "O", "Hf", "Ti", "Ti", "Ti", "Sr", "Sr", "Sr", "Sr"], "cell": [[5.482, 0.0, 0.0], [0.0, 5.482, 0.0], [-0.000217, -0.000361, 8.048227]], "positions": [[1.121136, 1.703386, 8.048266], [3.778249, 1.121347, -2.4e-05], [1.703533, 4.360293, 8.048252], [4.360647, 3.778253, -3.9e-05], [-0.000471, -9.8e-05, 2.070013], [2.741402, 2.740859, 2.033526], [1.476472, 1.263985, 4.023928], [4.217697, 1.476397, 4.024338], [1.264086, 4.005242, 4.02389], [4.005311, 4.217655, 4.024299], [5.482253, -0.000263, 5.978214], [2.740381, 2.74078, 6.014702], [-0.0, 0.0, 0.0], [2.741, 2.741, 0.0], [-0.000109, -0.00018, 4.024114], [2.740891, 2.74082, 4.024114], [2.740774, -0.000242, 2.081951], [1.5e-05, 2.740769, 2.081945], [2.741008, -0.000118, 5.966276], [-0.000233, 2.740871, 5.966283]]}}], "superlattice": {"thicknesses_A": {"LaAl₀.₇₅In₀.₂₅O₃": 21.4, "SrHf₀.₂₅Ti₀.₇₅O₃": 26.2}, "atoms_held": [1, 3, 6, 8, 11, 14, 17, 20, 23, 26, 29, 31, 34, 36, 39, 42, 45, 48, 51, 53, 56, 59, 63, 66, 70, 73, 76, 79, 82, 85, 89, 92, 95, 98, 102, 105, 108, 111, 115, 118], "structure_before_relaxing_A": {"symbols": ["O", "O", "O", "O", "O", "O", "O", "O", "O", "O", "O", "O", "O", "O", "O", "O", "O", "O", "O", "O", "O", "O", "O", "O", "O", "O", "O", "O", "O", "O", "O", "O", "O", "In", "In", "In", "Al", "Al", "Al", "Al", "Al", "Al", "Al", "Al", "La", "La", "La", "La", "La", "La", "La", "La", "La", "La", "La", "O", "O", "O", "O", "O", "O", "O", "O", "O", "O", "O", "O", "O", "O", "O", "O", "O", "O", "O", "O", "O", "O", "O", "O", "O", "O", "O", "O", "O", "O", "O", "O", "O", "O", "O", "O", "O", "O", "O", "Hf", "Hf", "Hf", "Ti", "Ti", "Ti", "Ti", "Ti", "Ti", "Ti", "Ti", "Ti", "Ti", "Sr", "Sr", "Sr", "Sr", "Sr", "Sr", "Sr", "Sr", "Sr", "Sr", "Sr", "Sr", "Sr"], "cell": [[5.482, 0.0, 0.0], [0.0, 5.482, 0.0], [0.017797, -0.197551, 47.588316]], "positions": [[1.189902, 1.546838, 47.382246], [1.178833, 1.672979, 7.587232], [1.185561, 1.601569, 15.380533], [3.739702, 1.092444, 8.004753], [3.74643, 1.021034, 15.798054], [1.766823, 4.120595, 47.376864], [1.755754, 4.246736, 7.58185], [1.762482, 4.175326, 15.375151], [4.316623, 3.666201, 7.99937], [4.323351, 3.594791, 15.792671], [0.295246, 5.443261, 2.084564], [0.301974, 5.371851, 9.877865], [0.308702, 5.300441, 17.671166], [2.45279, 2.77045, 1.986646], [2.459518, 2.69904, 9.779947], [2.466246, 2.62763, 17.573248], [1.424428, 1.296581, 4.079708], [1.431156, 1.225171, 11.873009], [1.437884, 1.153761, 19.66631], [4.154757, 1.386376, 3.678898], [4.161485, 1.314966, 11.472199], [4.168213, 1.243556, 19.2655], [1.33397, 4.024214, 4.114403], [1.340698, 3.952804, 11.907704], [1.347426, 3.881394, 19.701005], [4.0643, 4.114008, 3.713593], [4.071028, 4.042598, 11.506894], [4.077756, 3.971188, 19.300195], [5.193482, 5.449329, 5.708737], [5.20021, 5.377919, 13.502038], [3.035938, 2.64014, 5.806655], [3.042666, 2.56873, 13.599956], [3.049394, 2.49732, 21.393257], [0.0, 0.0, -0.0], [0.006728, 5.41059, 7.793301], [0.013456, 5.33918, 15.586602], [2.747728, 2.66959, 7.793301], [2.754456, 2.59818, 15.586602], [0.003364, 5.446295, 3.896651], [0.010092, 5.374885, 11.689952], [0.01682, 5.303475, 19.483253], [2.744364, 2.705295, 3.896651], [2.751092, 2.633885, 11.689952], [2.75782, 2.562475, 19.483253], [2.74565, 5.402392, 2.01709], [2.752378, 5.330982, 9.810391], [2.759106, 5.259572, 17.603692], [0.009006, 2.685808, 2.018994], [0.015734, 2.614398, 9.812295], [0.022462, 2.542988, 17.605596], [2.743078, 0.008198, 5.776211], [2.749806, 5.418788, 13.569512], [5.479722, 2.724782, 5.774307], [5.48645, 2.653372, 13.567608], [0.011178, 2.581962, 21.360909], [1.139801, 1.507279, 23.443673], [1.139584, 1.506918, 31.4919], [1.139367, 1.506557, 39.540127], [3.796697, 0.924879, 23.44361], [3.79648, 0.924518, 31.491837], [3.796263, 0.924157, 39.540064], [3.796046, 0.923796, 47.588291], [1.722198, 4.164186, 23.443659], [1.721981, 4.163825, 31.491886], [1.721764, 4.163464, 39.540113], [4.379095, 3.581785, 23.443595], [4.378878, 3.581424, 31.491822], [4.378661, 3.581063, 39.540049], [4.378444, 3.580702, 47.588276], [0.017977, 5.285434, 25.513647], [0.01776, 5.285073, 33.561874], [0.017543, 5.284712, 41.610101], [2.75985, 2.544391, 25.47716], [2.759633, 2.54403, 33.525387], [2.759416, 2.543669, 41.573614], [1.49492, 1.067517, 27.467562], [1.494703, 1.067156, 35.515789], [1.494486, 1.066795, 43.564016], [4.236145, 1.279929, 27.467972], [4.235928, 1.279568, 35.516199], [4.235711, 1.279207, 43.564426], [1.282534, 3.808774, 27.467524], [1.282317, 3.808413, 35.515751], [1.2821, 3.808052, 43.563978], [4.023759, 4.021187, 27.467933], [4.023542, 4.020826, 35.51616], [4.023325, 4.020465, 43.564387], [0.018918, 5.28563, 21.373621], [0.018701, 5.285269, 29.421848], [0.018484, 5.284908, 37.470075], [0.018267, 5.284547, 45.518302], [2.758829, 2.544312, 29.458336], [2.758612, 2.543951, 37.506563], [2.758395, 2.54359, 45.55479], [0.018448, 5.285532, 23.443634], [0.018231, 5.285171, 31.491861], [0.018014, 5.28481, 39.540088], [2.759448, 2.544532, 23.443634], [2.759231, 2.544171, 31.491861], [2.759014, 2.54381, 39.540088], [2.741, 2.741, -0.0], [0.018339, 5.285352, 27.467748], [0.018122, 5.284991, 35.515975], [0.017905, 5.28463, 43.564202], [2.759339, 2.544352, 27.467748], [2.759122, 2.543991, 35.515975], [2.758905, 2.54363, 43.564202], [2.759222, 5.28529, 25.525585], [2.759005, 5.284929, 33.573812], [2.758788, 5.284568, 41.622039], [0.018463, 2.544301, 25.525579], [0.018246, 2.54394, 33.573806], [0.018029, 2.543579, 41.622033], [2.759673, 5.285775, 21.361683], [2.759456, 5.285414, 29.40991], [2.759239, 5.285053, 37.458137], [2.759022, 5.284692, 45.506364], [0.018215, 2.544403, 29.409917], [0.017998, 2.544042, 37.458144], [0.017781, 2.543681, 45.506371]]}, "structure_after_relaxing_A": {"symbols": ["O", "O", "O", "O", "O", "O", "O", "O", "O", "O", "O", "O", "O", "O", "O", "O", "O", "O", "O", "O", "O", "O", "O", "O", "O", "O", "O", "O", "O", "O", "O", "O", "O", "In", "In", "In", "Al", "Al", "Al", "Al", "Al", "Al", "Al", "Al", "La", "La", "La", "La", "La", "La", "La", "La", "La", "La", "La", "O", "O", "O", "O", "O", "O", "O", "O", "O", "O", "O", "O", "O", "O", "O", "O", "O", "O", "O", "O", "O", "O", "O", "O", "O", "O", "O", "O", "O", "O", "O", "O", "O", "O", "O", "O", "O", "O", "O", "Hf", "Hf", "Hf", "Ti", "Ti", "Ti", "Ti", "Ti", "Ti", "Ti", "Ti", "Ti", "Ti", "Sr", "Sr", "Sr", "Sr", "Sr", "Sr", "Sr", "Sr", "Sr", "Sr", "Sr", "Sr", "Sr"], "cell": [[5.482, 0.0, 0.0], [0.0, 5.482, 0.0], [0.017797, -0.197551, 47.588316]], "positions": [[1.10289, 1.582198, 47.518871], [1.178833, 1.672979, 7.587232], [1.181988, 1.611404, 15.400361], [3.739702, 1.092444, 8.004753], [3.732806, 1.004481, 15.795313], [1.818096, 4.19903, 47.507572], [1.755754, 4.246736, 7.58185], [1.77708, 4.186391, 15.403175], [4.316623, 3.666201, 7.99937], [4.348709, 3.575566, 15.763817], [0.258076, 5.433693, 2.090153], [0.301974, 5.371851, 9.877865], [0.249053, 5.307046, 17.676574], [2.498505, 2.755158, 2.028434], [2.459518, 2.69904, 9.779947], [2.524104, 2.635559, 17.568187], [1.438714, 1.282996, 4.078201], [1.431156, 1.225171, 11.873009], [1.43099, 1.166729, 19.594083], [4.173257, 1.402661, 3.717683], [4.161485, 1.314966, 11.472199], [4.185044, 1.272759, 19.362985], [1.323294, 4.011403, 4.11349], [1.340698, 3.952804, 11.907704], [1.303786, 3.845589, 19.631529], [4.046626, 4.1303, 3.752081], [4.071028, 4.042598, 11.506894], [4.076584, 3.972615, 19.369526], [5.205376, 5.450171, 5.717589], [5.20021, 5.377919, 13.502038], [3.027009, 2.639963, 5.822147], [3.042666, 2.56873, 13.599956], [2.912776, 2.550164, 21.435858], [0.003328, -0.014648, -0.036046], [0.006728, 5.41059, 7.793301], [0.012071, 5.340252, 15.588207], [2.747728, 2.66959, 7.793301], [2.765946, 2.599461, 15.589525], [-0.002362, 5.445891, 3.905187], [0.010092, 5.374885, 11.689952], [0.030888, 5.303812, 19.507649], [2.752886, 2.706302, 3.927799], [2.751092, 2.633885, 11.689952], [2.73499, 2.563606, 19.46768], [2.732482, 5.415987, 2.048666], [2.752378, 5.330982, 9.810391], [2.752188, 5.270925, 17.629404], [0.015992, 2.688594, 2.046263], [0.015734, 2.614398, 9.812295], [0.031258, 2.548411, 17.603604], [2.747199, 0.003913, 5.785385], [2.749806, 5.418788, 13.569512], [5.478943, 2.72202, 5.78333], [5.48645, 2.653372, 13.567608], [-0.005011, 2.559602, 21.266468], [1.114937, 1.538511, 23.300538], [1.139584, 1.506918, 31.4919], [1.138378, 1.511068, 39.515127], [3.783334, 0.917746, 23.51352], [3.79648, 0.924518, 31.491837], [3.799399, 0.931917, 39.544297], [3.749238, 0.917822, 47.785525], [1.72639, 4.170097, 23.383006], [1.721981, 4.163825, 31.491886], [1.725349, 4.166704, 39.512744], [4.425302, 3.553387, 23.441078], [4.378878, 3.581424, 31.491822], [4.373302, 3.585296, 39.541824], [4.383371, 3.517791, 47.774451], [0.075711, 5.295732, 25.495804], [0.01776, 5.285073, 33.561874], [0.066805, 5.277294, 41.591526], [2.709464, 2.556746, 25.471871], [2.759633, 2.54403, 33.525387], [2.711397, 2.547044, 41.558174], [1.497493, 1.065701, 27.479727], [1.494703, 1.067156, 35.515789], [1.481911, 1.090284, 43.585886], [4.235684, 1.275452, 27.437301], [4.235928, 1.279568, 35.516199], [4.222052, 1.275732, 43.480632], [1.281014, 3.808536, 27.482711], [1.282317, 3.808413, 35.515751], [1.306377, 3.821943, 43.596058], [4.031322, 4.018587, 27.435938], [4.023542, 4.020826, 35.51616], [4.027875, 4.00496, 43.490872], [-0.111035, 5.310328, 21.372795], [0.003389, 5.288204, 29.417283], [0.018484, 5.284908, 37.470075], [-0.094443, 5.279272, 45.448315], [2.773703, 2.546087, 29.456062], [2.758612, 2.543951, 37.506563], [2.871447, 2.513355, 45.562727], [0.014169, 5.295428, 23.425097], [0.018231, 5.285171, 31.491861], [0.019467, 5.28569, 39.540079], [2.777814, 2.552335, 23.381351], [2.759231, 2.544171, 31.491861], [2.751907, 2.546713, 39.512533], [2.715812, 2.734887, -0.069188], [0.021955, 5.281971, 27.464476], [0.018122, 5.284991, 35.515975], [0.015926, 5.293711, 43.564562], [2.755249, 2.540177, 27.446928], [2.759122, 2.543991, 35.515975], [2.768171, 2.552181, 43.503889], [2.757046, 5.275778, 25.537132], [2.759005, 5.284929, 33.573812], [2.755799, 5.289596, 41.608594], [0.024955, 2.538801, 25.519098], [0.018246, 2.54394, 33.573806], [0.023099, 2.548809, 41.608598], [2.757059, 5.308607, 21.317513], [2.76232, 5.281531, 29.409515], [2.759239, 5.285053, 37.458137], [2.763532, 5.303463, 45.480687], [0.016013, 2.541288, 29.407778], [0.017998, 2.544042, 37.458144], [0.009483, 2.559326, 45.482704]]}}, "run_times": ["r²SCAN relaxation of a strained layer in the DFT code, 4 runs (20 atoms): 32 to 106 s each on 16 vCPUs (AMD EPYC, Intel Xeon).", "r²SCAN bands and permittivity of a strained layer in the DFT code, 2 runs (20 atoms): 111 to 244 s each on 16 vCPUs (AMD EPYC).", "r²SCAN, HSE06, dielectric-dependent hybrid and spin–orbit levels of a strained layer in the DFT code, 2 runs (20 atoms): 136 to 180 s each on 16 vCPUs (AMD EPYC).", "r²SCAN relaxation of the superlattice (120 atoms): 320 s on 16 vCPUs (Intel Xeon)."]}